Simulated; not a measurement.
{"formula": "InP", "space_group": "F-43m", "property": "the elastic constants, and the bulk, shear and Young's moduli", "method": {"name": "small strains, starting from the crystal as relaxed in BLYP", "program": "our DFT code", "run_in": "BLYP", "as_run": ["Our DFT code strained the relaxed crystal, in BLYP."], "in_general": "The cell is strained slightly along each independent direction, its atoms are relaxed, and the elastic constants are read from the stresses, in the ground state's own method and magnetic order. The moduli are Hill's means for a dense polycrystal at 0 K. They say how a perfect crystal gives at first, and nothing of when it yields or breaks. Our DFT code, VASP or ABINIT gives the forces and stresses, and our own scripts fit the constants to them. Outside our DFT code they also relax the atoms, and they correct VASP's stress for its cutoff."}, "notes": ["Our DFT code strained the relaxed crystal, in BLYP."], "values": {"bulk_modulus_in_GPa": 49, "shear_modulus_in_GPa": 30, "Young's_modulus_in_GPa": 75}, "structure": {"cell": {"a": 6.073}, "sites": [["In", "4a", 0, 0, 0], ["P", "4c", 0.25, 0.25, 0.25]], "relaxed_in": "BLYP", "starting_structure": "a measured one from the Crystallography Open Database"}, "notes_on_the_results": {"notes": ["Elastic constants in GPa (atoms relaxed under strains of about 2%): C₁₁ = 76.0, C₁₂ = 35.4, C₄₄ = 38.8.", "A polycrystal, by Hill's mean: bulk modulus 49.0 GPa, shear modulus 29.9 GPa, Young's modulus 74.6 GPa, Poisson's ratio 0.25."]}, "run_times": {"this_calculation": ["Our DFT code, BLYP relaxation in a fixed cell for the elastic constants, 2 runs (2 atoms, 19×19×19 k-mesh, 3 steps): 12 to 14 s each on 16 vCPUs (Intel Xeon)."]}}